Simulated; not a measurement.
{"subject": "Diffusion of one Ru adatom on Cu(111) with Ge in a quarter of its top layer", "series": ["Adatoms on Cu(111) with Ge in a quarter of its top layer, in which the adatom changes", "Ru adatoms on Cu(111), with a solute in a quarter of its top layer, in which the solute changes"], "substrate": "The cell has Cu₆₀Ge₄ and one adatom, in 10.07 × 10.07 Å at 60°, and is 21.7 Å high. It was cut from the fcc crystal (a = 3.561 Å in r²SCAN+rVV10), with close-packed rows along x, and its lowest 32 atoms are held. The added element's arrangement is a chosen model, p(2×2), and wasn't compared with others, such as mixed, clustered or misfitted ones. The clean slab was relaxed in each semilocal method, also from one random shake, which found nothing lower by over 0.02 eV. No other reconstruction was tried, whatever the real face does.", "method": {"r²SCAN+rVV10": "Plane-wave PAW in the DFT code, with a cutoff of 450 eV (the middle of a smooth one), 3 × 3 k-points centred on Γ, Gaussian smearing of 0.15 eV extrapolated to zero, and a dipole correction. Spin is collinear, with a free moment. Each site and saddle is converged to 0.03 eV/Å on DFT's own forces, and each saddle's DFT curvature along its path is negative or nearly zero, unless a doubt says otherwise. Forces had an SCF tolerance of 1e-6 eV an atom, which is looser than the default. Each energy had the default, and the program's search for lower electronic states.", "PBEsol": "Converged in the same way at its own lattice constant (+0.1%), with a cutoff of 420 eV. Its points began at r²SCAN+rVV10's, and it had no search of its own for other sites or paths.", "RPBE": "Converged in the same way at its own lattice constant (+3.2%), with a cutoff of 420 eV. Its points began at r²SCAN+rVV10's, and it had no search of its own for other sites or paths.", "search": "The learned potential PET-MAD-S v1.6.0 and then PET-OMat-S v1.0.0, corrected to this case's 30 r²SCAN+rVV10 points, proposed the structures. From 10 unlike places it found 1 site and traced 3 paths between sites, and 3 exchanges with one surface atom, of which DFT followed the lowest if it came within about 0.6 eV of the hops. Every energy here is DFT's, but which sites a saddle joins, and the stability of each point in other directions, rest on that corrected potential.", "left_out": "The energies have no zero-point or thermal part, and no spin–orbit coupling. The cell is neutral, and the surface has no defects but those named."}, "known_errors": ["No measurement on a strained, capped, alloyed or partly covered metal was compared. Against 87 measured barriers on flat faces, mostly of metals, r²SCAN+rVV10's median error is 26% (0.08 eV), more often too high than too low, which misses our mark of 20%. Between cases that share an adatom or a substrate and differ by over 0.1 eV, it has the right order in 169 of 186 pairs, with a mean error of 47% of the mean difference. The measurements have errors too, and those of different laboratories sometimes differ severalfold. On the 67 that all three have, the median errors are 25% in r²SCAN+rVV10, 26% in PBEsol and 19% in RPBE.", "Against 26 measured adsorption energies of metal atoms, nearly all on metals, r²SCAN+rVV10's median error is 26% (0.53 eV; always guessing the measured median gives 15%), and it binds too strongly in 21. That misses our mark of 10%.", "A harder search from other starts, begun on another potential, was made for 24 random cases of this sort. It changed none of 31 barriers by over 0.03 eV, and 2 more had a value in only one of the searches. Rearranged structures are only met by chance, and it met one over 0.1 eV below the usual search's lowest in 1 of those cases. In one its lowest site was 1.6 eV (20%) higher.", "In 15 random cases on flat metals, two more layers with a finer k-mesh and more vacuum changed barriers by a mean of 0.01 eV (2% of their mean size) and at most 0.03 eV, and adsorption energies by a mean of 0.04 eV (1% or less of their mean size) and at most 0.14 eV. In 1 case the larger cell gave no barrier. In one more the two cells' lowest sites were unlike structures, 2.8 eV apart.", "In 11 random cases on flat metals, a wider cell changed barriers by a mean of 0.01 eV (3% of their mean size) and at most 0.07 eV, and adsorption energies by a mean of 0.04 eV (1% of their mean size) and at most 0.11 eV. In one more the two cells' lowest sites were unlike structures, 1.1 eV apart."], "meanings": "An adsorption energy is from the clean slab and the free atom, and is negative where the atom binds. A barrier for hopping is the highest saddle on the lowest route that was found from the adatom's lowest site to a copy of it, less that site's energy. A structure counts as rearranged, and not as a site, if an atom of the slab has left its place, or if the adatom lies over 2 Å below where it would touch the slab from above (by covalent radii). In an exchange the adatom takes a surface atom's place, and that atom becomes the adatom. Its barrier also counts from the lowest site.", "energies_eV": {"barrier for hopping, in the easiest direction": {"r²SCAN+rVV10": 0.294, "PBEsol": 0.366, "RPBE": 0.362}, "barrier for exchange with a surface atom": {"r²SCAN+rVV10": 0.369, "PBEsol": 0.344, "RPBE": 0.224}, "adsorption energy": {"r²SCAN+rVV10": -3.421, "PBEsol": -4.233, "RPBE": -3.025}, "energy after an exchange, from the adatom's lowest site": {"r²SCAN+rVV10": -2.115}}, "agreement_between_methods": ["The barrier for hopping spans 0.072 eV among these 3 methods, or 21% of their mean size.", "The adsorption energy spans 1.208 eV among these 3 methods, or 34% of their mean size.", "Of the easiest hop and exchange, the easiest hop is lower in r²SCAN+rVV10, while exchange is lower in PBEsol and RPBE.", "They agree on the sign of each energy that more than one of them gives."], "rates_per_second": {"about": "At 25, 100, 250 and 400 °C, for crossing one copy of that saddle from the site that its barrier counts from, by transition-state theory with no tunnelling or recrossing. Every method takes r²SCAN+rVV10's prefactors, which treat the adatom alone, on a held slab, as a quantum harmonic oscillator. The prefactors haven't been checked against measurements, and an error of 0.1 eV in a barrier changes a rate 49-fold at 25 °C and 5.6-fold at 400 °C.", "hopping, in the easiest direction": {"prefactor": "2.8e12, 2.8e12, 2.8e12, 2.8e12 (from vibrations of 1.7, 3.9 and 5.4 THz at the site, and 2.6 and 5.0 THz across the saddle)", "r²SCAN+rVV10": "3.0e7, 3.0e8, 4.1e9, 1.8e10", "PBEsol": "1.8e6, 3.2e7, 8.3e8, 5.1e9", "RPBE": "2.1e6, 3.6e7, 9.1e8, 5.4e9", "fastest_over_slowest": "16, 9.4, 4.9, 3.5"}, "exchange with a surface atom": {"prefactor": "2.8e12, 2.8e12, 2.8e12, 2.8e12 (assumed to be that for hopping in the easiest direction, so these rates may be tenfold off or more)", "r²SCAN+rVV10": "1.6e6, 2.9e7, 7.8e8, 4.8e9", "PBEsol": "4.3e6, 6.3e7, 1.4e9, 7.4e9", "RPBE": "4.6e8, 2.6e9, 1.9e10, 5.9e10", "fastest_over_slowest": "2.8e2, 91, 25, 12"}}, "routes_in_r²SCAN+rVV10": {"barrier for hopping, in the easiest direction": "Routes of this height span the whole plane. On the corrected potential one of them has 4 moves, of 1.5, 1.2, 2.4 and 1.2 Å, and advances by (2.5, -4.4) Å.", "barrier for exchange with a surface atom": "On the corrected potential the Ge atom that is pushed out ends 2.4 Å from where the adatom was."}, "sites_and_saddles_in_r²SCAN+rVV10": {"lowest site": {"place": "a bridge", "nearest_neighbours_A": "1 Ge at 2.31, 1 Cu at 2.37, 1 Cu at 2.65, 1 Cu at 2.71", "height_over_the_clean_slab's_outermost_atom_A": 1.59, "most_displaced_atom_of_the_slab": "Cu, by 0.26 Å", "adatom's_Bader_charge_e": -0.05, "adatom's_Hirshfeld_moment_muB": 2.03, "cell's_moment_muB": 1.98, "change_in_the_work_function_eV": -0.54, "atoms_around_the_adatom_A": "Ru 0.00 0.00 0.00; Ge -0.72 1.37 -1.72; Cu 0.75 -1.19 -1.92; Cu -1.82 -0.96 -1.68; Cu 1.82 1.13 -1.66; Cu -0.65 -3.20 -1.75; Cu 3.19 -0.99 -1.77; Cu -3.19 1.21 -1.79; Cu 0.65 3.41 -1.79; Cu 0.64 0.45 -3.84; Ge 1.94 -3.23 -1.57"}, "saddle of the hop": {"energy_over_the_lowest_site_eV": 0.294, "place": "0.4 Å from an hcp hollow (above an atom of the second layer)", "nearest_neighbours_A": "1 Cu at 2.38, 1 Cu at 2.51, 1 Cu at 2.52", "height_over_the_clean_slab's_outermost_atom_A": 1.68, "most_displaced_atom_of_the_slab": "Cu, by 0.21 Å", "adatom's_Bader_charge_e": 0.13, "adatom's_Hirshfeld_moment_muB": 2.51, "cell's_moment_muB": 2.8, "change_in_the_work_function_eV": -0.58, "adatom's_rough_share_of_the_motion_along_the_path": 0.69, "atoms_around_the_adatom_A": "Ru 0.00 0.00 0.00; Cu 1.03 0.59 -2.06; Cu -1.61 0.53 -1.86; Cu -0.34 -1.66 -1.86; Ge -0.32 2.68 -1.51; Ge 2.16 -1.62 -1.51; Ge -2.87 -1.66 -1.68; Cu 2.20 2.74 -1.88; Cu 3.48 0.54 -1.88; Cu -0.32 -0.19 -3.98"}, "saddle of the exchange": {"energy_over_the_lowest_site_eV": 0.369, "nearest_neighbours_A": "1 Ge at 2.26, 1 Cu at 2.40, 1 Cu at 2.42, 1 Cu at 2.72, 1 Cu at 2.75", "height_over_the_clean_slab's_outermost_atom_A": 1.19, "most_displaced_atom_of_the_slab": "Ge, by 1.92 Å, with its neighbours 1 Ru at 2.26, 1 Cu at 2.30, 1 Cu at 2.40 Å", "adatom's_Bader_charge_e": -0.15, "adatom's_Hirshfeld_moment_muB": 1.64, "cell's_moment_muB": 1.48, "change_in_the_work_function_eV": -0.2, "adatom's_rough_share_of_the_motion_along_the_path": 0.47, "atoms_around_the_adatom_A": "Ru 0.00 0.00 0.00; Ge 2.06 0.88 0.21; Cu -1.81 0.40 -1.52; Cu -0.50 -1.87 -1.46; Cu -0.32 2.36 -1.31; Cu 1.93 -1.48 -1.27; Cu -0.39 -0.31 -3.42; Cu 2.16 2.61 -1.44; Cu -2.99 -1.81 -1.39; Cu 3.52 0.45 -1.52; Cu 0.86 1.85 -3.45; Cu 2.11 -0.29 -3.45; Cu -2.88 2.63 -1.38"}, "end of the exchange": {"energy_over_the_lowest_site_eV": -2.115, "nearest_neighbours_A": "1 Ge at 2.28, 4 Cu at 2.52, 1 Cu at 2.53, 2 Cu at 2.55, 2 Cu at 2.59", "height_over_the_clean_slab's_outermost_atom_A": -0.27, "most_displaced_atom_of_the_slab": "Ge, by 2.04 Å, with its neighbours 1 Ru at 2.28, 2 Cu at 2.50 Å", "place": "in the place of the atom that it pushed out", "adatom's_Bader_charge_e": -0.4, "adatom's_Hirshfeld_moment_muB": 0.0, "change_in_the_work_function_eV": -0.07, "atoms_around_the_adatom_A": "Ru 0.00 0.00 0.00; Ge 1.03 0.60 1.94; Cu 1.30 -0.72 -2.03; Cu 0.03 1.49 -2.03; Cu -2.52 0.01 0.07; Cu -1.25 -2.18 0.07; Cu -1.27 -0.73 -2.06; Cu 1.30 -2.19 0.08; Cu -1.25 2.22 0.08; Cu 1.30 2.24 0.09; Cu 2.59 0.00 0.09; Cu -2.49 1.46 -2.00; Cu 0.02 -2.89 -2.00; Cu 2.54 1.47 -2.00"}}, "clean_surface": {"work_function_eV": {"r²SCAN+rVV10": 4.84, "PBEsol": 4.8, "RPBE": 4.52}, "top_layer's_d_band_centre_from_the_Fermi_level_eV": {"r²SCAN+rVV10": {"Cu": -2.83}}}, "free_atom": {"moment_muB": {"r²SCAN+rVV10": 4.0, "PBEsol": 4.0, "RPBE": 4.0}}, "notes_on_the_results": {"doubts": ["The methods give the adatom unlike spins at its lowest site, with 2.0 μB in r²SCAN+rVV10, 0.8 μB in PBEsol and 1.4 μB in RPBE."]}, "run_times": ["r²SCAN+rVV10 relaxation of a bulk metal in the DFT code (1 atoms): 8 s on 8 vCPUs (AMD EPYC).", "r²SCAN+rVV10 relaxation of a clean slab (64 atoms): 292 s on 16 vCPUs (AMD EPYC).", "search for sites and paths on the learned potential PET-MAD-S v1.6.0 (65 atoms): 271 s on 8 vCPUs (AMD EPYC).", "r²SCAN+rVV10 single points that steer the search in the DFT code, 10 runs (65 atoms): 87 to 397 s each on 16 vCPUs (AMD EPYC, AMD EPYC 9755, Intel Xeon).", "search for sites and paths on the learned potential PET-OMat-S v1.0.0, corrected to the DFT points so far, 3 runs (65 atoms): 181 to 473 s each on 8 vCPUs (AMD EPYC).", "search for sites and paths on the learned potential PET-OMat-S v1.0.0, corrected to the DFT points so far (65 atoms): 204 s on 16 vCPUs (AMD EPYC).", "r²SCAN+rVV10 points that settle a minimum, and its search for lower states, in the DFT code, 2 runs (65 atoms): 453 to 680 s each on 16 vCPUs (AMD EPYC 9755, Intel Xeon 6975P-C).", "r²SCAN+rVV10 points that settle a saddle, and its search for lower states, in the DFT code, 3 runs (65 atoms): 420 to 549 s each on 16 vCPUs (AMD EPYC).", "r²SCAN+rVV10 single point of a clean slab, with the search for lower states, in the DFT code (64 atoms): 397 s on 16 vCPUs (AMD EPYC).", "r²SCAN+rVV10 states of a free atom in the DFT code (1 atoms): 40 s on 8 vCPUs (AMD EPYC).", "r²SCAN+rVV10 single points for the adatom's vibrations in the DFT code, 2 runs (65 atoms): 471 to 783 s each on 16 vCPUs (AMD EPYC, Intel Xeon).", "PBEsol relaxation of a bulk metal in the DFT code (1 atoms): 7 s on 8 vCPUs (AMD EPYC).", "PBEsol relaxation of a clean slab, 2 runs (64 atoms): 28 to 260 s each on 16 vCPUs (AMD EPYC).", "PBEsol single point of a clean slab, with the search for lower states, in the DFT code (64 atoms): 277 s on 16 vCPUs (AMD EPYC).", "PBEsol states of a free atom in the DFT code (1 atoms): 14 s on 8 vCPUs (AMD EPYC).", "PBEsol points that settle a minimum, and its search for lower states, in the DFT code (65 atoms): 248 s on 16 vCPUs (AMD EPYC).", "PBEsol points that settle a saddle, and its search for lower states, in the DFT code, 2 runs (65 atoms): 540 to 680 s each on 16 vCPUs (AMD EPYC 9755, Intel Xeon 6975P-C).", "RPBE relaxation of a bulk metal in the DFT code (1 atoms): 6 s on 8 vCPUs (AMD EPYC).", "RPBE relaxation of a clean slab, 2 runs (64 atoms): 23 to 241 s each on 16 vCPUs (AMD EPYC).", "RPBE single point of a clean slab, with the search for lower states, in the DFT code (64 atoms): 219 s on 16 vCPUs (AMD EPYC).", "RPBE states of a free atom in the DFT code (1 atoms): 16 s on 8 vCPUs (AMD EPYC).", "RPBE points that settle a minimum, and its search for lower states, in the DFT code (65 atoms): 270 s on 16 vCPUs (AMD EPYC).", "RPBE points that settle a saddle, and its search for lower states, in the DFT code, 2 runs (65 atoms): 526 to 897 s each on 16 vCPUs (AMD EPYC 9755, Intel Xeon)."]}